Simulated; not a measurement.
{"material": "amorphous SiO₂/largely crystalline HfO₂ with an oxide layer of 75% Ge and 25% Ti", "family": "dipole layers between amorphous silica and largely crystalline hafnia", "design": {"dopant": "Ge", "codopant": "Ti", "share": 25}, "added_cations_1e14_per_cm2": {"Ge": 5.44, "Ti": 1.81}, "method": "Learned potentials made this structure. NEP89 quenched the two films, and PET-MAD relaxed them, and then, with every mass set to 25 u, melted the middle of the stack at 5000 K, held it at 3200 K for 4.5 ps, cooled it to 1400 K in 9 ps and then to 100 K, and relaxed it. r²SCAN at 500 eV (PAW, Γ point, dipole correction) then relaxed it for up to 12 steps, towards 0.12 eV/Å. Atoms tagged 0 stayed where the potentials put them, and those tagged 2 moved as one body. The undoped stacks' and crystalline oxides' values were calculated beforehand in the DFT code, with the same PAW files. A threshold shift is the vacuum step of a blank, which is the same stack with a layer of HfO₂, less this stack's.", "check_against_measurements": "This method missed its check: for six elements, differences between mean shifts were 0.32 V off, where 0.25 was allowed and predicting no change gives 0.44. That supports a large change's direction, and not its size. The other quantities are unchecked. No measured shift was compared for Ge. Measured with Ti alone, in other stacks: about +0.25 V for 1 nm of its oxide (Maeng et al., Applied Physics Letters 96, 082905, 2010).", "limits": "There is no silicon channel, gate metal or fixed charge, and the layer was put at the interface by hand. The potentials have no explicit long-range electrostatics. PET-MAD's energies favour large dipoles more than r²SCAN's do, so it probably exaggerates differences between layers. The slab's free faces can set its gap. The melt's height is fixed by an assumed volume for each oxide, which the added thickness mostly repeats.", "note": "This is one small glass. Its step scatters from glass to glass by 0.6 to 1.2 V, depending on the layer, so only the mean of many is a prediction. A state's shares are as the DFT code divides it among the atoms, and another division would give other shares.", "zero_of_the_shifts": "The blank only adds HfO₂ to HfO₂, which should shift nothing, yet its vacuum step lies 0.26 ± 0.05 V from that of the stack with no layer, for an unknown cause. So the zero of these shifts is unsure by about that much, and those from the blank were mostly more negative than the measured ones. This layer's mean shift is negative from the blank and positive from the stack with no layer, so the calculation doesn't show which way it moves a threshold.", "threshold_shift_of_all_cells_V": {"mean": -0.03, "standard_error": 0.064, "cells": 124, "mean_from_the_stack_with_no_layer": 0.237}, "r2SCAN": {"vacuum_step_hafnia_less_silica_eV": -3.12, "slab_gap_eV": 2.551, "highest_filled_state_shares": {"O": 0.95, "Si": 0.05, "Hf": 0.0, "Ge": 0.0, "Ti": 0.0}, "lowest_empty_state_shares": {"O": 0.23, "Si": 0.0, "Hf": 0.04, "Ge": 0.04, "Ti": 0.69}, "threshold_shift_V": 1.262, "largest_force_left_eV_per_angstrom": 0.089, "dopants": {"Ge": {"effective_coordination_number": 3.94, "oxygen_bond_angstrom": 1.748, "share_of_its_oxygens_on_Si": 0.25, "share_of_its_oxygens_on_Hf": 0.45}, "Ti": {"effective_coordination_number": 4.15, "oxygen_bond_angstrom": 1.836, "share_of_its_oxygens_on_Si": 0.25, "share_of_its_oxygens_on_Hf": 0.5}}, "Si_O_Si_bridges": 43, "oxygens_on_one_Si": 11, "O_O_bonds": 0}, "structure_from_the_learned_potentials": {"cell_angstrom": [10.5, 10.5, 29.0], "elements": "O O Si O Si O O O O O Si Si O O O O O O O Si O O Si O O O O O Si O O O O Si O Si O Si O O Si O O O Si O O O Si O Si Si Si Si Si O O O O O O O O O Si Si Si Si O Si O Si Hf O O O Hf Hf O O O O O O Hf Hf O O O O O O O O O O O O O O O Hf Hf O O Hf Hf O O Hf Hf O O O Hf O O Hf Hf Hf O Hf O O O O O Hf O O Hf Hf O Hf O O O O Hf Hf O O Hf Hf O Ge O O Ge Ge O O O O O Ge O O Ge O O Ge Ti O O O O Ti", "tags": "000100110111100000111011001101010000010101100100101111111100111110000000112212212121222121111221222222112111122221221122112121122211211112121112111111111111111111111111", "positions_angstrom": [[3.497, 2.172, 6.218], [4.709, 10.22, 8.545], [0.591, 2.062, 8.58], [7.432, 2.558, 9.206], [2.102, 1.363, 6.228], [1.678, 7.81, 5.12], [0.736, 2.178, 10.15], [3.202, 3.767, 11.622], [9.574, 1.588, 8.236], [8.634, 0.465, 10.442], [6.871, 3.971, 9.65], [9.163, 5.27, 11.454], [5.489, 3.79, 10.455], [1.025, 2.388, 5.563], [9.637, 4.157, 6.311], [4.038, 8.484, 5.772], [7.383, 0.137, 8.187], [5.687, 0.768, 6.378], [5.3, 8.307, 10.465], [4.452, 4.716, 11.247], [9.569, 6.538, 10.538], [10.448, 8.305, 8.853], [4.795, 0.974, 9.604], [7.91, 4.619, 10.68], [1.365, 6.654, 7.501], [8.922, 6.267, 7.932], [7.778, 8.277, 9.626], [2.472, 7.986, 9.747], [2.509, 8.99, 5.878], [7.526, 9.482, 12.009], [2.26, 10.498, 5.353], [3.592, 1.327, 10.654], [4.19, 7.248, 8.149], [8.236, 1.189, 9.055], [9.948, 6.637, 5.585], [6.011, 10.142, 7.519], [7.526, 5.428, 5.891], [4.053, 7.49, 9.752], [5.747, 3.474, 6.293], [3.803, 1.728, 13.299], [4.978, 2.168, 6.833], [8.646, 5.771, 12.941], [10.414, 4.238, 11.623], [4.911, 2.234, 8.476], [9.001, 5.64, 6.44], [2.613, 9.233, 14.782], [5.216, 6.1, 6.253], [1.629, 1.094, 7.777], [0.174, 2.617, 11.611], [0.963, 3.523, 7.94], [3.836, 8.296, 15.244], [9.111, 7.379, 9.206], [7.591, 2.066, 14.703], [3.033, 2.18, 11.937], [6.728, 9.226, 10.621], [4.002, 6.032, 10.466], [5.257, 5.112, 12.595], [10.028, 10.069, 12.723], [6.573, 4.87, 8.346], [2.074, 9.091, 7.431], [7.802, 0.924, 13.598], [6.035, 0.308, 10.463], [1.501, 6.163, 16.425], [1.483, 2.033, 12.447], [8.642, 0.361, 12.177], [6.244, 4.941, 6.739], [4.938, 7.596, 6.781], [1.471, 7.997, 8.426], [6.199, 8.6, 7.053], [1.042, 6.544, 5.902], [1.518, 5.007, 5.618], [0.704, 3.779, 6.338], [9.719, 9.198, 19.615], [8.071, 5.169, 20.228], [6.354, 6.508, 22.064], [9.854, 3.985, 21.875], [6.455, 3.801, 19.776], [8.104, 5.393, 22.357], [8.1, 9.272, 23.81], [9.468, 10.391, 18.124], [6.354, 3.984, 21.873], [0.914, 8.03, 19.545], [2.854, 6.507, 22.066], [4.858, 7.745, 19.74], [4.603, 5.394, 22.356], [1.102, 0.145, 22.342], [8.107, 6.833, 23.877], [6.04, 2.151, 18.712], [9.853, 1.264, 22.056], [8.794, 6.127, 15.795], [7.988, 10.454, 20.186], [3.966, 7.352, 16.595], [4.654, 4.882, 20.181], [4.601, 9.273, 23.814], [4.604, 6.832, 23.88], [1.0, 5.254, 20.258], [6.351, 9.236, 21.861], [4.602, 4.019, 23.826], [9.854, 6.51, 22.055], [4.602, 1.577, 23.871], [9.854, 9.239, 21.859], [6.354, 7.982, 23.447], [4.706, 6.357, 18.15], [0.064, 8.323, 15.001], [2.854, 9.234, 21.86], [8.041, 6.37, 18.522], [9.916, 3.798, 19.656], [1.027, 2.672, 20.144], [7.976, 8.972, 15.697], [1.103, 5.393, 22.355], [9.854, 7.981, 23.442], [1.104, 4.019, 23.827], [1.103, 1.576, 23.873], [6.351, 10.19, 17.892], [2.854, 7.982, 23.447], [2.853, 1.26, 22.055], [8.458, 3.493, 14.636], [4.5, 0.892, 18.177], [9.854, 2.726, 23.455], [6.353, 2.726, 23.453], [1.572, 1.121, 17.584], [0.744, 9.972, 14.228], [8.102, 4.019, 23.829], [9.633, 7.696, 17.711], [2.852, 3.983, 21.872], [4.799, 10.405, 20.213], [0.054, 0.891, 15.347], [4.602, 0.144, 22.341], [1.099, 6.832, 23.877], [6.353, 1.26, 22.059], [8.066, 1.3, 18.167], [2.764, 4.191, 19.659], [8.103, 1.577, 23.875], [2.916, 8.596, 19.794], [1.18, 10.419, 20.177], [6.061, 2.669, 14.553], [6.458, 5.14, 18.235], [1.102, 9.272, 23.813], [0.86, 6.366, 18.314], [8.103, 0.147, 22.342], [3.321, 2.137, 19.323], [8.101, 7.896, 19.831], [6.356, 9.132, 19.815], [2.853, 2.726, 23.451], [3.817, 4.422, 14.96], [9.273, 7.815, 15.948], [6.422, 5.699, 14.972], [9.649, 5.249, 18.281], [0.474, 2.045, 16.563], [6.47, 8.994, 16.526], [3.268, 9.764, 18.296], [4.096, 7.195, 14.051], [2.83, 6.579, 19.015], [5.162, 9.288, 15.455], [3.819, 4.562, 17.709], [8.054, 5.183, 14.468], [8.243, 2.686, 19.734], [9.757, 2.564, 17.754], [1.699, 1.324, 19.285], [1.461, 3.207, 15.694], [9.353, 1.955, 12.15], [4.873, 5.651, 14.168], [4.345, 2.51, 14.829], [1.44, 4.251, 18.091], [6.503, 7.62, 17.658], [7.692, 1.516, 16.233], [4.192, 1.578, 16.347], [2.374, 4.613, 16.443]]}, "structure_after_r2SCAN": {"cell_angstrom": [10.5, 10.5, 29.0], "elements": "O O Si O Si O O O O O Si Si O O O O O O O Si O O Si O O O O O Si O O O O Si O Si O Si O O Si O O O Si O O O Si O Si Si Si Si Si O O O O O O O O O Si Si Si Si O Si O Si Hf O O O Hf Hf O O O O O O Hf Hf O O O O O O O O O O O O O O O Hf Hf O O Hf Hf O O Hf Hf O O O Hf O O Hf Hf Hf O Hf O O O O O Hf O O Hf Hf O Hf O O O O Hf Hf O O Hf Hf O Ge O O Ge Ge O O O O O Ge O O Ge O O Ge Ti O O O O Ti", "tags": "000100110111100000111011001101010000010101100100101111111100111110000000112212212121222121111221222222112111122221221122112121122211211112121112111111111111111111111111", "positions_angstrom": [[3.497, 2.172, 6.218], [4.709, 10.22, 8.545], [0.591, 2.062, 8.58], [7.448, 2.557, 9.235], [2.102, 1.363, 6.228], [1.678, 7.81, 5.12], [0.762, 2.194, 10.148], [3.188, 3.758, 11.588], [9.574, 1.588, 8.236], [8.623, 0.423, 10.41], [6.872, 3.971, 9.644], [9.166, 5.277, 11.424], [5.469, 3.754, 10.401], [1.025, 2.388, 5.563], [9.637, 4.157, 6.311], [4.038, 8.484, 5.772], [7.383, 0.137, 8.187], [5.687, 0.768, 6.378], [5.292, 8.289, 10.464], [4.44, 4.696, 11.172], [9.582, 6.531, 10.511], [10.448, 8.305, 8.853], [4.797, 0.97, 9.588], [7.883, 4.627, 10.702], [1.365, 6.654, 7.501], [8.922, 6.267, 7.932], [7.77, 8.268, 9.61], [2.467, 7.994, 9.754], [2.509, 8.99, 5.878], [7.513, 9.452, 11.989], [2.26, 10.498, 5.353], [3.555, 1.304, 10.597], [4.19, 7.248, 8.149], [8.236, 1.189, 9.055], [9.948, 6.637, 5.585], [6.011, 10.142, 7.519], [7.526, 5.428, 5.891], [4.041, 7.489, 9.741], [5.747, 3.474, 6.293], [3.835, 1.705, 13.198], [4.978, 2.168, 6.833], [8.674, 5.82, 12.908], [10.402, 4.23, 11.629], [4.911, 2.234, 8.476], [9.001, 5.64, 6.44], [2.691, 9.302, 14.543], [5.216, 6.1, 6.253], [1.629, 1.094, 7.777], [0.172, 2.612, 11.598], [0.963, 3.523, 7.94], [3.908, 8.363, 14.988], [9.112, 7.382, 9.185], [7.632, 2.094, 14.566], [3.017, 2.166, 11.867], [6.715, 9.205, 10.602], [3.973, 6.018, 10.432], [5.312, 5.081, 12.483], [10.035, 10.021, 12.576], [6.573, 4.87, 8.346], [2.074, 9.091, 7.431], [7.816, 0.903, 13.52], [6.017, 0.299, 10.469], [1.545, 6.193, 16.181], [1.483, 1.996, 12.433], [8.632, 0.319, 12.11], [6.244, 4.941, 6.739], [4.938, 7.596, 6.781], [1.471, 7.997, 8.426], [6.199, 8.6, 7.053], [1.042, 6.544, 5.902], [1.518, 5.007, 5.618], [0.704, 3.779, 6.338], [9.794, 9.205, 19.334], [8.124, 5.218, 19.956], [6.419, 6.528, 21.792], [9.919, 4.005, 21.602], [6.519, 3.848, 19.512], [8.169, 5.413, 22.084], [8.164, 9.292, 23.538], [9.555, 10.44, 17.888], [6.419, 4.004, 21.6], [0.998, 8.062, 19.322], [2.918, 6.528, 21.794], [4.929, 7.753, 19.475], [4.668, 5.414, 22.084], [1.167, 0.166, 22.07], [8.172, 6.853, 23.604], [6.089, 2.171, 18.519], [9.918, 1.285, 21.784], [8.764, 6.202, 15.716], [8.039, 10.479, 19.918], [4.032, 7.39, 16.319], [4.717, 4.906, 19.921], [4.666, 9.293, 23.542], [4.668, 6.852, 23.607], [1.08, 5.274, 19.997], [6.416, 9.256, 21.589], [4.667, 4.039, 23.553], [9.919, 6.531, 21.782], [4.666, 1.597, 23.599], [9.919, 9.259, 21.587], [6.419, 8.003, 23.175], [4.759, 6.378, 17.859], [0.169, 8.352, 14.818], [2.918, 9.254, 21.588], [8.104, 6.389, 18.214], [9.989, 3.83, 19.387], [1.08, 2.68, 19.888], [8.066, 9.032, 15.48], [1.167, 5.413, 22.083], [9.919, 8.001, 23.169], [1.169, 4.04, 23.555], [1.168, 1.597, 23.601], [6.407, 10.21, 17.658], [2.918, 8.002, 23.175], [2.917, 1.28, 21.783], [8.517, 3.52, 14.575], [4.575, 0.912, 17.924], [9.918, 2.747, 23.182], [6.418, 2.746, 23.181], [1.612, 1.174, 17.294], [0.814, 10.007, 13.997], [8.167, 4.039, 23.557], [9.735, 7.768, 17.495], [2.916, 4.004, 21.599], [4.839, 10.394, 19.952], [0.039, 0.893, 15.111], [4.666, 0.164, 22.068], [1.163, 6.852, 23.604], [6.418, 1.28, 21.786], [8.124, 1.322, 17.998], [2.835, 4.193, 19.382], [8.168, 1.597, 23.603], [3.008, 8.635, 19.526], [1.249, 10.452, 19.91], [6.137, 2.747, 14.331], [6.516, 5.166, 17.963], [1.167, 9.292, 23.541], [0.941, 6.416, 18.074], [8.168, 0.167, 22.069], [3.367, 2.144, 19.054], [8.159, 7.922, 19.544], [6.423, 9.124, 19.541], [2.918, 2.746, 23.178], [3.838, 4.474, 14.758], [9.352, 7.875, 15.736], [6.422, 5.711, 14.876], [9.734, 5.3, 18.044], [0.465, 2.066, 16.299], [6.541, 9.042, 16.268], [3.314, 9.8, 18.02], [4.178, 7.266, 13.794], [2.904, 6.631, 18.738], [5.225, 9.358, 15.221], [3.853, 4.589, 17.459], [8.056, 5.198, 14.397], [8.305, 2.736, 19.516], [9.789, 2.599, 17.52], [1.741, 1.348, 18.993], [1.403, 3.267, 15.436], [9.352, 1.932, 12.098], [4.909, 5.714, 14.006], [4.424, 2.594, 14.633], [1.489, 4.274, 17.85], [6.554, 7.669, 17.399], [7.677, 1.538, 16.088], [4.244, 1.68, 16.15], [2.378, 4.626, 16.186]]}, "run_times": ["melt and quench of 2 cells with the learned potential PET-MAD, 64 runs (168 atoms): 2,478 to 6,967 s each on 4 vCPUs (AMD EPYC, Intel Xeon).", "r²SCAN relaxation, 127 runs (168 atoms): 91 to 1,007 s each on 16 vCPUs (AMD EPYC, Intel Xeon).", "HSE06 single point, 4 runs (168 atoms): 656 to 1,028 s each on 16 vCPUs (AMD EPYC, Intel Xeon)."]}